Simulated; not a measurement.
{"formula": "RbYbInTe3", "space_group": "Cmcm", "property": "relaxed structure and formation energy", "method": {"name": "r²SCAN+rVV10", "program": "our DFT code", "known_error": "On compounds with a large volume per atom in our tests, it missed measured formation enthalpies by 0.06 eV per atom and volumes by 1.7% on average. Its competing phases and elements may have used any of our builds. Put on one zero, their energies agreed within 0.13 meV per atom in nine of ten, but about one magnetic run in fifty ended in another state."}, "notes": ["A learned potential took the relaxation's first steps, and DFT finished it. No distortion of lower symmetry was looked for, except any that an order of spins or orbitals brings, so the crystal may be unstable against one.", "The values with spin–orbit coupling rest on a further run, with no atom moved and the spins started along c. All the others leave it out. In our tests on six compounds, our DFT code and VASP differed by 0.01 eV per atom on average in the coupling's effect on the formation energy.", "The hull is built from a list of measured and predicted phases of these elements, in the same method. Most of those were relaxed by a learned potential and then loosely by DFT, which in a few left the potential's cell as it was.", "A label such as Te1 counts that element's sites, in the structure's order.", "The formation energy is relative to bcc Rb, fcc Yb, fcc In and trigonal Te.", "Our list of phases has no other structure of this formula, so none was compared.", "r²SCAN binds trivalent Yb too weakly, by about 0.6 eV for each Yb atom beyond its usual error, and divalent YbCl₂ by 0.4, in our tests against measurement."], "caution": "Some of these results are doubtful; see the notes after them.", "structure": {"cell": {"a": 4.581, "b": 16.053, "c": 11.87}, "sites": [["Rb", "4c", 0, 0.2484, 0.25], ["Yb", "4a", 0, 0, 0], ["In", "4c", 0, 0.5371, 0.25], ["Te", "4c", 0, 0.9288, 0.25], ["Te", "8f", 0, 0.3691, 0.5546]], "relaxed_in": "r²SCAN+rVV10", "before_relaxation": {"source": "a calculated one from the Open Quantum Materials Database", "space_group": "Cmcm", "cell": {"a": 4.559, "b": 16.794, "c": 12.239}, "sites": [["Rb", "4c", 0, 0.2482, 0.25], ["Yb", "4a", 0, 0, 0], ["In", "4c", 0, 0.5403, 0.25], ["Te", "4c", 0, 0.932, 0.25], ["Te", "8f", 0, 0.3723, 0.5586]]}}, "values": {"formation_energy_eV_per_atom": -1.171, "energy_above_hull_meV_per_atom": 40, "cohesive_energy_eV_per_atom": 3.38, "band_gap_eV": 0.0, "states_at_fermi_level_per_eV_per_atom": null, "unenhanced_sommerfeld_coefficient_mJ_per_K2_per_mol_of_atoms": null, "density_g_per_cm3": 5.75, "volume_Å3_per_atom": 36.37, "magnetic_order": "ferromagnetic", "kind_of_order_is_decided_in_this_method": false, "net_moment_μB_per_formula_unit": 0.13, "formation_energy_with_spin_orbit_eV_per_atom": -1.16, "band_gap_with_spin_orbit_eV": 0.0, "states_at_fermi_level_with_spin_orbit_per_eV_per_atom": null, "dimensions_of_bonding": 3, "is_polar": false, "nearest_neighbours_Å": {"In–Te": 2.77, "Yb–Te": 3.17, "Rb–Te": 3.69}, "neighbours": {"Rb": "8 Te (2 at 3.69, 4 at 3.77 and 2 at 4.10 Å) and 2 In at 4.09 Å", "Yb": "6 Te (4 at 3.17 and 2 at 3.18 Å) [YbTe₆ octahedron]", "In": "4 Te (2 at 2.77 and 2 at 2.88 Å) [InTe₄ tetrahedron, angles 106 to 114°]", "Te1": "2 In at 2.88 Å (106° apart), 2 Yb at 3.18 Å and 2 Rb at 3.69 Å", "Te2": "1 In at 2.77 Å, 2 Yb at 3.17 Å and 3 Rb (2 at 3.77 and 1 at 4.10 Å)"}, "shortest_distances_of_other_pairs_Å": {"Yb–In": 3.8}, "lowest_mixture_of_other_formulas": [{"formula": "RbInTe2", "space_group": "I4/mcm", "share_of_atoms": 0.583, "formation_energy_eV_per_atom": -0.895, "structure_is_from": "the Materials Project"}, {"formula": "Yb5Te6", "space_group": "C2/m", "share_of_atoms": 0.229, "formation_energy_eV_per_atom": -1.755, "structure_is_from": "our own calculations"}, {"formula": "RbYb3Te4", "space_group": "P6_3/mmc", "share_of_atoms": 0.167, "formation_energy_eV_per_atom": -1.719, "structure_is_by_analogy": true}, {"formula": "In", "share_of_atoms": 0.021}], "energy_above_that_mixture_meV_per_atom": 40}, "notes_on_the_results": {"notes": ["Through its 6 Te, Yb shares edges with 2 Yb and 4 In, and corners with 2 Yb (Yb–Te–Yb 138°). Through its 4 Te, In shares edges with 4 Yb, and corners with 2 In (In–Te–In 106°). That count leaves out Rb.", "The magnetic order is undecided, since no order with opposed spins was tried. DFT often gives a metal weak moments that the real one lacks, so this one's may not be real.", "It has no gap, as the valence and conduction bands overlap, by at least 0.25 eV. r²SCAN puts ytterbium's filled 4f states too high, which often closes a gap, and then makes its magnetic order unreliable. In that functional the crystal's electrons nearly fill whole bands, so the real one may well be a semiconductor.", "Its moment on Yb probably comes from its 4f states lying too high, since divalent Yb has none.", "No value is given for the states at the Fermi level or the Sommerfeld coefficient, since the states vary too steeply with energy there for an average to describe them."]}, "run_times": {"relaxation_and_ground_state": ["The learned potential PET-MAD, first guess at the structure, which DFT may not use (12 atoms): 8 s on 4 vCPUs (AMD EPYC).", "Our DFT code, r²SCAN+rVV10 single point, 2 runs (12 atoms): 24 s (96 k-points, light settings) and 35 s (24 k-points, spin-polarised) on 4 vCPUs (Intel Xeon).", "Our DFT code, r²SCAN+rVV10 single point, 2 runs (12 atoms, 96 k-points, spin-polarised, light settings): 13 to 16 s each on 16 vCPUs (Intel Xeon).", "Our DFT code, r²SCAN+rVV10 relaxation, 3 runs (12 atoms): from 25 s (270 k-points, 5 steps) to 67 s (96 k-points, spin-polarised, 8 steps) on 16 vCPUs (Intel Xeon), summing to 2.4 min.", "Our DFT code, r²SCAN+rVV10 single point with band energies (12 atoms, 270 k-points, bands at 122 k-points, spin-polarised): 72 s on 16 vCPUs (Intel Xeon).", "Our DFT code, r²SCAN+rVV10 single point with density of states (12 atoms, 81 k-points, 648-point k-mesh for the density of states, spin-polarised): 27 s on 16 vCPUs (Intel Xeon).", "Our DFT code, r²SCAN+rVV10+SOC single point with density of states (12 atoms, 81 k-points, 648-point k-mesh for the density of states): 17 min on 16 vCPUs (Intel Xeon).", "Together these used 5.8 vCPU-hours."]}}